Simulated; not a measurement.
{"formula": "Sr2PdAu4Ge3", "space_group": "P-4m2", "property": "optical response and colour of a metal", "method": {"name": "r²SCAN", "program": "dft", "known_error": "In our tests on 21 metals, its reflectance near 633 nm missed the measured one by 4 percentage points in the median, but by 19 to 28 in copper, TiN and AuAl₂, and in an earlier test by 38 in VN."}, "notes": ["The spectrum is that of independent particles, without local fields or spin–orbit coupling. The free electrons' damping isn't calculated, but taken as 0.1 eV. The transitions between bands are smeared by 0.1 eV, and their lifetimes, which would smooth peaks and dips, are left out.", "A reflectance is a flat surface's at normal incidence, and the colour is that of its mirror reflection in daylight. They and ε are means over polarisations. The film is free-standing and has that mean ε, and the sunlight is AM1.5G. The sphere is far smaller than the wavelength, and a value for a range is a mean over photon energy. The dip is the lowest clear local minimum from 390 to 750 nm, and its place is only rough.", "r²SCAN puts the filled d bands of Au too high, so any transitions from them begin too low, in a true metal by some tenths of an eV.", "The lowest plasmon is taken as the first energy at which ε₁ rises through zero with an ε₂ under 2, or under 5 if that zero is sharp. The strongest peak of energy loss can lie far higher. Over 8 eV ε₁ often grazes zero, so the plasmon can be many eV wide, and another zero could have counted. Its energy hasn't been tested against measurement."], "structure": {"cell": {"a": 4.461, "c": 10.756}, "sites": [["Sr", "2g", 0, 0.5, 0.2461], ["Pd", "1a", 0, 0, 0], ["Au", "1c", 0.5, 0.5, 0.5], ["Au", "1d", 0, 0, 0.5], ["Au", "2g", 0, 0.5, 0.861], ["Ge", "1b", 0.5, 0.5, 0], ["Ge", "2g", 0, 0.5, 0.6284]], "relaxed_in": "r²SCAN", "starting_structure": "a calculated one from the Alexandria database"}, "values": {"unscreened_plasma_energy_of_free_electrons_eV": 4.48, "least_unscreened_plasma_energy_over_polarisations_eV": 3.19, "polarisation_of_plasmon_and_onset": "across c", "lowest_plasmon_eV": 12.53, "interband_onset_eV": null, "reflectance_percent": {"450 nm": 58, "550 nm": 52, "633 nm": 52, "650 nm": 51}, "permittivity_at_633_nm": {"ε1": -0.81, "ε2": 16}, "dip_in_reflectance": {"wavelength_nm": 720, "reflectance_percent": 49}, "interband_ε2": {"0.5 eV": 64, "0.75 eV": 32, "1 eV": 27, "1.25 eV": 16, "1.5 eV": 13, "2 eV": 16, "3 eV": 7.3, "5 eV": 6.6}, "plasmonic_quality_−ε1/ε2_at_633_nm": 0.05, "colour_CIELAB": {"L*": 78, "a*": 0, "b*": -4, "C*": 4}, "sunlight_absorbed_by_an_opaque_piece_percent": 40, "daylight_through_a_10_nm_film_percent": 27, "width_of_hyperbolic_range_eV": 0.0, "absorption_of_a_small_sphere_in_water_um2_per_um3": {"400 to 700 nm": 22, "700 to 1350 nm": 8.0}, "mean_interband_ε2_from_800_to_2500_nm": 26}, "ground_state": {"method": "r²SCAN", "program": "dft", "energy_above_hull_meV_per_atom": 79, "magnetic_order": "none"}, "notes_on_the_results": {"notes": ["The free electrons' plasma energy is 4.48 eV (5.0 across c and 3.2 along c). The plasmon is given for light polarised across c, where the crystal conducts best. That polarisation's ε₁ first rises through zero at 1.60 eV, but with an ε₂ of 13 that is too damped to count as a plasmon. The lowest zero that is sharp, or has little loss, is the plasmon at 12.53 eV.", "Up to 8 eV, the mean ε₂ of the transitions between bands has local peaks of 16 at 2.0 eV and 6.6 at 5.1 eV. For light polarised across c, the ε₂ of the transitions between bands is already over 1 at 0.3 eV, the lowest energy that is looked at, so no onset is given. A clear window, in which it stays under 1 just above the plasmon, is looked for only where the plasmon lies under 5 eV.", "At 633 nm, by axis, ε is 2.0 + 16i across c and −6.3 + 17i along c. Depending on the polarisation, it reflects 48% across c and 59% along c, a contrast of 11 points.", "Between 0.5 and 5 eV, a small sphere of it in water absorbs with its most prominent peak at 4.20 eV, where its cross-section for each volume is 64 μm² per μm³ and ε is −0.75 + 4.9i for the polarisation that absorbs most. The sphere's plasmon needs ε₁ near −3.5 and a small ε₂.", "From 1.60 eV to 2.30 eV, ε₁ is negative for one polarisation and positive for another, and that is the widest of several such stretches. But to count as hyperbolic it has to be larger in size than ε₂ in both, and no such range is 0.05 eV wide. Within that stretch it comes nearest at 1.80 eV, where ε is 2.3 + 15i across c and −4.6 + 18i along c."]}, "run_times": {"this_property": ["r²SCAN single point with independent-particle optics (10 atoms, 294 k-points, 147-point k-mesh for the optics, 157 bands, k·p interpolation between the k-points): 89 s on 4 vCPUs (Intel Xeon)."]}}